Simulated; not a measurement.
{"formula": "Cs2AgF4", "space_group": "I4/mmm", "property": "plasma frequency and Fermi velocity", "method": {"name": "r²SCAN", "program": "The DFT code and BoltzTraP2 26.3.1", "known_error": "In our tests on 28 metals, its plasma frequencies missed the measured ones by 13% in the median and were mostly too high, most of all in the magnets Fe and FeSn, at 1.7 and 2.6 times the measured."}, "notes": ["BoltzTraP2 interpolated the bands from 338 irreducible k-points. The sums over the Fermi surface are at 300 K, without spin–orbit coupling. The plasma frequency is Drude's, unscreened. All electrons are taken to have one mean free path λ, which isn't calculated. Correlations that make electrons heavier are left out.", "These are the figures of the magnetic order that is given, and can change much with that order.", "The remaining notes are on the crystal's structure and ground state.", "A real form can lie above another if it is made at high pressure or temperature. DFT can also misrank two forms, as r²SCAN puts rutile above anatase, and hcp Co above bcc.", "Without a U, r²SCAN can turn an insulating oxide or halide with moments into a metal.", "r²SCAN can give a metal moments that are too large, or that the real one lacks, and can choose the wrong order."], "caution": "Some of these results are doubtful; see the notes after them.", "structure": {"cell": {"a": 4.501, "c": 14.425}, "sites": [["Cs", "4e", 0, 0, 0.3564], ["Ag", "2a", 0, 0, 0], ["F", "4c", 0, 0.5, 0], ["F", "4e", 0, 0, 0.1485]], "relaxed_in": "r²SCAN", "starting_structure": "a calculated one from the Materials Project"}, "values": {"plasma_frequency_eV": 1.68, "rms_fermi_velocity_1e5_m_per_s": 4.47, "resistivity_times_mean_free_path_1e-16_ohm_m2": 80.5, "lowest_plasma_frequency_eV": 0.1, "highest_plasma_frequency_eV": 2.06, "resistivity_times_mean_free_path_along_best_axis_1e-16_ohm_m2": 53.7, "resistivity_times_mean_free_path_along_worst_axis_1e-16_ohm_m2": null, "spin_polarisation_of_current_percent": -100}, "ground_state": {"method": "r²SCAN", "program": "dft", "energy_above_hull_meV_per_atom": 12, "magnetic_order": "ferromagnetic", "kind_of_order_is_decided_in_this_method": false}, "notes_on_the_results": {"notes": ["The plasma frequency is 2.06 eV in the ab plane and 0.10 along c, with a root mean square of 1.68.", "The resistivity times λ is 53.7 × 10⁻¹⁶ Ω m² in the ab plane and 18000 along c, with a harmonic mean of 80.5. A product of over 999 isn't given as a value, since it is only rough, and the k-mesh's noise can make it far too low.", "The mean plasma frequency is 0.03 eV for the majority spin and 1.68 eV for the minority spin, which add in squares. In these sums the two spins have 0.00 and 0.11 states per eV and atom. With one relaxation time, the current's spin polarisation is 100%, in favour of the minority spin.", "A plasma frequency under 0.2 eV may be mostly the k-mesh's noise.", "The remaining notes are on the crystal's structure and ground state.", "The crystal lies 12 meV per atom above another structure of this formula, one from the Materials Project in space group Cmce.", "The magnetic order is undecided, since the lowest states are too close to rank with confidence.", "The Ag ions lie on a symmetry axis and, by a rough count from the net moment, may have their d level partly filled, and no run started from a Jahn–Teller distortion that alternates from ion to ion. So r²SCAN could have missed a gap that needs such a distortion, or an order of the orbitals or charges."]}, "run_times": {"this_property": ["r²SCAN single point with band energies, 5 runs (7 atoms, 1,024 k-points, spin-polarised): from 10 s (bands at 161 k-points) to 21 s (bands at 320 k-points) on 16 vCPUs (AMD EPYC), summing to 82 s.", "BoltzTraP2, band interpolation and Boltzmann transport, 3 runs (7 atoms, 3 bands): from 2 s (60 irreducible k-points) to 3 s (338 irreducible k-points) on 4 vCPUs (AMD EPYC), summing to 8 s.", "Together these used 22 vCPU-minutes."]}}